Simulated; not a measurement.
{"capacitor": "A film of polar (Pca2₁) Hf₀.₅Zr₀.₅O₂ (001), 8 cation planes thick, at the polar bulk's lattice, between W(001) electrodes", "model": "It's a periodic stack at 0 K, which starts as one domain with abrupt, coherent interfaces, though the search may move their outermost anions. One slab of the electrode joins the film's top to the next image's bottom, which shorts the capacitor. The cell's area is 52.8 Å², each plane has 4 of the film's cations, and the electrodes are strained onto it. The alloy is one ordered arrangement, with the same composition in every layer, so its gap can differ from a random alloy's. Unless a change is named, the film starts stoichiometric, with each face ending in half of a plane of O, one for each outermost cation. Polarisation is counted from the cubic fluorite's, with every O kept between its two planes of cations.", "method": "Plane-wave PAW DFT in VASP 6.6.1 at 520 eV, with 4 irreducible k-points, Gaussian smearing of 0.15 eV and no spin. For each face the learned potential PET-MAD proposed structures, from a basin-hopping search of the registry and the outermost atoms' places, at one orientation of the electrode. Where it found several low ones, they were ranked by three DFT steps each, in a film of 6 cation planes whose middle was held as in the bulk. The whole stack's atoms and its third cell vector were then relaxed in r²SCAN+rVV10, with PET-MAD proposing the steps. Every other method is a single point on that structure. A barrier is the distance from the Fermi level to the film's band edge, extrapolated to its outermost cations along the straight line of the electrostatic potential at its middle's atoms, whose slope is the field. In a polar (001) fluorite that line is fitted with a tail from each face, which falls to 31% a plane, so its field is the one that the middle would have without the faces' distortions. r²SCAN+rVV10's edges are those of a crystal that repeats the film's middle, on a Γ-centred mesh and without spin–orbit coupling. Each other method's edges are those, moved by its difference from r²SCAN+rVV10 in the bulk. r²SCAN+rVV10, PBEsol, LDA and RPBE, whose gaps are too small, are each self-consistent in the whole stack, as is TASK, whose gap is wider. The values with HSE06's edges keep r²SCAN+rVV10's potential and Fermi level in the stack. The polarisation is the Berry phase of the crystal that repeats the middle, and the displacement field adds the electrons' response to the film's field, by PBEsol's optical permittivity. A layer's offset is null where it lacks a fifth or more of the bulk's anions. A contact is a pair within 1.2 times the sum of its covalent radii, and isn't a bond where anions lie between two metals.", "known_errors": "These ideal interfaces miss our marks against measured ones, which are rough, oxidised and full of defects. Our 52 barriers with HSE06's edges are a mean of 0.6 eV (28%) off, counting three that we couldn't calculate as wholly wrong, and their changes between electrodes 0.47 eV (94%), with 71% of signs right. In GaN the Fermi level always came out too near the valence band, by up to 1.2 eV. In our own tests, HSE06 in the whole stack differed from its edges alone by a mean of 0.15 eV, and by up to 0.7 (25%). An electrode twice as thick moved two stacks' barriers by up to 0.07 eV (3%), and Quantum ESPRESSO matched VASP's PBEsol barriers to a mean of 0.01 eV (under 1%). The barriers' changes on switching also miss our mark. Eight are a mean of 0.7 eV (130%) from measured ones, which is worse than guessing no change. SrRuO₃'s screening length on BaTiO₃ is 2.1 and 3.4 times two measured ones. An electrode twice as thick moved two stacks' changes by 0.05 eV (14 and 10%). Faces of nearly the same energy can have very different barriers, and the search can miss a lower one. Between HfO₂, Hf₀.₅Zr₀.₅O₂ and ZrO₂ on one electrode, beyond the usual shift between those films, 30% of the barriers differed by over 0.25 eV (14% of their mean), and the worst by 2.5 eV, which can reverse the change on switching. So such a difference may come from the face that was found, and not from the film or electrode.", "numerical_checks": "The relaxation took 7 DFT points, and left a largest force of 0.023 eV/Å. With the faces' tails fitted, r²SCAN+rVV10's voltage across the film, as the top's barrier less the bottom's, is 0.30 V, where a plain line gives 0.20. A single point with spin kept some moments, but changed the energy by under 0.005 eV a cell, which is too little to tell whether the stack is magnetic. A finer k-mesh moves PBEsol's barriers by up to 0.001 eV (0.0% of its gap), and the voltage across the film from 0.292 to 0.294 V (by 1%).", "doubts": ["The electrode is strained by up to 5.2%."], "the_film's_bulk": {"lattice": "stress-free", "atoms_in_its_cell": 12, "that_cell's_r²SCAN+rVV10_edges_A": [5.245, 5.035, 5.057], "angles_deg": [90.0, 90.0, 90.0], "gaps_eV": {"r²SCAN+rVV10": 4.59, "PBEsol": 4.03, "LDA": 3.97, "RPBE": 4.14, "TASK": 5.33, "HSE06": 5.75}, "the_polar_phase's_r²SCAN+rVV10_polarisation_across_the_film_uC_per_cm2": 54.7, "its_PBEsol_optical_permittivity": 5.22}, "the_electrodes": {"crystal": "bcc W", "face": "W(001)", "r²SCAN+rVV10_bulk_a_b_c_A": [3.153, 3.153, 3.153], "principal_strains_to_fit_the_film_percent": [5.2, 1.0], "atomic_planes": 6, "atoms_in_its_first_plane": {"W": 5}}, "on_switching": {"about": "The downward state is the upward one inverted. Each polarity has its own lowest interfaces, so these include any change in their bonding or registry, which a real electrode may not follow. The effective screening length is ε₀ times the barrier's change over the displacement field's, and is negative where that bonding outweighs the imperfect screening.", "either_electrode": {"electron_barrier_with_the_polarisation_pointing_away_less_towards_it_eV": {"r²SCAN+rVV10": -0.3, "PBEsol": -0.29, "LDA": -0.29, "RPBE": -0.3, "TASK": -0.34, "the_methods_agree_in_sign": "yes", "PBEsol_on_a_finer_k-mesh": -0.29}, "r²SCAN+rVV10_effective_screening_length_A": -0.023}}, "polarised_upwards": {"outcome": "It stays polar, with 105% of the bulk's polarisation across its middle.", "between_the_outermost_cation_planes_A": 17.6, "barriers_at_the_bottom_and_top_eV": {"HSE06's edges on r²SCAN+rVV10's line-up": {"for_electrons": [1.81, 2.11], "for_holes": [3.95, 3.65]}, "r²SCAN+rVV10": {"for_electrons": [1.39, 1.69], "for_holes": [3.22, 2.92]}, "PBEsol": {"for_electrons": [1.15, 1.44], "for_holes": [2.89, 2.6]}, "LDA": {"for_electrons": [1.09, 1.38], "for_holes": [2.89, 2.6]}, "RPBE": {"for_electrons": [1.21, 1.51], "for_holes": [2.94, 2.64]}, "TASK": {"for_electrons": [1.68, 2.02], "for_holes": [3.65, 3.31]}, "PBEsol_on_a_finer_k-mesh": {"for_electrons": [1.15, 1.44], "for_holes": [2.89, 2.6]}}, "upward_field_in_the_film_MV_per_cm": {"r²SCAN+rVV10": 1.7, "PBEsol": 1.7, "LDA": 1.7, "RPBE": 1.7, "TASK": 1.9}, "r²SCAN+rVV10_in_the_middle": {"upward_polarisation_of_its_structure_at_no_field_uC_per_cm2": 57.7, "upward_displacement_field_uC_per_cm2": 58.5, "strain_across_the_film_percent": -0.1}, "r²SCAN+rVV10_cation_planes_from_the_bottom": {"height_A": [0.0, 2.5, 5.04, 7.56, 10.09, 12.61, 15.14, 17.6], "cations'_offset_above_their_layer's_anions_A": [null, 0.3, 0.31, 0.3, 0.31, 0.31, 0.32, null], "that_offset_in_the_bulk_A": [0.29, 0.29, 0.29, 0.29, 0.29, 0.29, 0.29, 0.29], "states_at_the_Fermi_level_per_eV_and_cation": [0.13, 0.0073, 0.0005, 4.7e-05, 5.1e-05, 0.00076, 0.012, 0.23], "cations'_mean_Bader_charge_e": [2.48, 2.67, 2.67, 2.67, 2.67, 2.67, 2.66, 2.25]}, "r²SCAN+rVV10_interfaces": {"bottom": {"outermost_cations_to_the_electrode's_first_plane_A": 2.83, "that_plane's_buckling_A": 0.07, "outermost_non-metals'_heights_beyond_those_cations_A": {"O": [1.24, 1.3, 1.32, 1.33]}, "contacts_from_the_film_to_the_electrode": [{"pair": "O–W", "per_nm2": 15.1, "shortest_and_mean_A": [2.04, 2.19]}, {"pair": "Hf–W", "per_nm2": 9.5, "shortest_and_mean_A": [2.9, 3.52]}, {"pair": "Zr–W", "per_nm2": 7.6, "shortest_and_mean_A": [3.04, 3.28]}], "Bader_charge_of_the_electrode's_nearer_half_e_per_nm2": 3.16, "outermost_non-metals'_mean_Bader_charges_e": {"O": -1.26}, "search": "PET-MAD relaxed 192 structures, and DFT tried 4. In J/m² over the chosen one they had 0.05, 0.18, 0.01, 0.00 in r²SCAN+rVV10, roughly, and -0.11, -0.05, -0.04, 0.00 on PET-MAD."}, "top": {"outermost_cations_to_the_electrode's_first_plane_A": 2.38, "that_plane's_buckling_A": 0.22, "outermost_non-metals'_heights_beyond_those_cations_A": {"O": [0.37, 0.45, 0.5, 0.69]}, "contacts_from_the_film_to_the_electrode": [{"pair": "O–W", "per_nm2": 9.5, "shortest_and_mean_A": [2.04, 2.18]}, {"pair": "Zr–W", "per_nm2": 17.0, "shortest_and_mean_A": [2.79, 3.37]}, {"pair": "Hf–W", "per_nm2": 15.1, "shortest_and_mean_A": [2.93, 3.35]}], "Bader_charge_of_the_electrode's_nearer_half_e_per_nm2": 0.49, "outermost_non-metals'_mean_Bader_charges_e": {"O": -1.29}, "search": "PET-MAD relaxed 192 structures, and DFT tried 4. In J/m² over the chosen one they had 0.01, 0.12, 0.00, 0.21 in r²SCAN+rVV10, roughly, and -0.02, -0.01, 0.00, 0.00 on PET-MAD."}}, "r²SCAN+rVV10_structure": {"formula": "O64Zr16Hf16W30", "cell_A": [[5.247, 5.035, 0.0], [-5.244, 5.035, 0.0], [0.253, -0.132, 30.328]], "only_these_atoms_are_printed": "those from 0.7 Å inside the outermost cations' planes to 3.7 Å outside", "atoms_x_y_z_A": "W 1.57 5.60 -2.86; W -2.56 3.70 -2.85; W -0.26 9.61 -2.83; W -1.52 7.03 -2.82; W 0.62 2.72 -2.79; O 1.26 4.18 -1.33; O -3.98 4.14 -1.32; O -1.23 8.47 -1.30; O -1.32 3.52 -1.24; Zr 2.49 2.69 -0.03; Zr 2.44 7.66 -0.01; Hf -0.19 4.92 -0.01; Hf 5.14 4.94 0.05; O 3.35 5.95 0.59; O -1.91 5.97 0.60; O 0.73 1.64 0.64; O 0.69 6.64 0.66; Hf -0.16 7.41 17.32; Zr -2.39 4.71 17.66; Zr 2.55 5.27 17.66; Hf 0.41 2.63 17.74; O -0.39 5.47 17.97; O -0.85 1.10 18.04; O 1.77 7.21 18.10; O -3.07 6.66 18.28; W -0.24 4.65 19.88; W 2.92 3.47 19.94; W 1.05 7.67 19.98; W -1.19 1.54 20.00; W -3.37 5.65 20.10"}}, "run_times": ["r²SCAN+rVV10 relaxation of the film's bulk crystal in VASP (12 atoms): 974 s on 32 vCPUs (AMD EPYC).", "r²SCAN+rVV10, PBEsol, LDA, RPBE, TASK band edges of the film's bulk crystal in VASP (12 atoms): 110 s on 32 vCPUs (AMD EPYC).", "HSE06 band edges of the film's bulk crystal in VASP (12 atoms): 2,856 s on 32 vCPUs (AMD EPYC).", "r²SCAN+rVV10 Berry phases and PBEsol optical permittivity of the film's bulk crystal in VASP (12 atoms): 1,084 s on 32 vCPUs (AMD EPYC).", "r²SCAN+rVV10 relaxation of an electrode's bulk crystal in VASP (2 atoms): 181 s on 16 vCPUs (AMD EPYC).", "search for an interface's structure with the learned potential PET-MAD, 2 runs (78 atoms): 412 to 486 s each on 32 vCPUs (AMD EPYC, Intel Xeon).", "first relaxation of a capacitor with the learned potential PET-MAD, 8 runs (102 to 126 atoms): 14 to 20 s each on 8 vCPUs (AMD EPYC, Intel Xeon).", "r²SCAN+rVV10 relaxation of a capacitor in VASP, with steps from PET-MAD, 8 runs (102 to 126 atoms): 1,423 to 3,701 s each on 32 vCPUs (AMD EPYC, Intel Xeon).", "r²SCAN+rVV10 single point of a capacitor in VASP, with Bader charges by critic2 (126 atoms): 967 s on 32 vCPUs (AMD EPYC).", "PBEsol, LDA, RPBE single points of a capacitor in VASP (126 atoms): 777 s on 32 vCPUs (Intel Xeon).", "PBEsol single point of a capacitor in VASP (126 atoms): 1,640 s on 32 vCPUs (AMD EPYC).", "r²SCAN+rVV10 single point of a capacitor with spin in VASP (126 atoms): 3,013 s on 32 vCPUs (AMD EPYC).", "TASK single point of a capacitor in VASP (126 atoms): 1,645 s on 32 vCPUs (AMD EPYC).", "r²SCAN+rVV10 band edges and Berry phase of a crystal that repeats the film's middle in VASP (12 atoms): 88 s on 32 vCPUs (AMD EPYC)."]}